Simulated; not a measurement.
{"formula": "La6CoIrPt2", "space_group": "R3", "property": "Bader charges", "method": {"name": "r²SCAN, with Bader's analysis of the density", "program": "our DFT code", "known_error": "In our tests on over 100 crystals, our DFT code's and VASP's mean charges of an element differed by 0.01 e in the median, and by about 0.3 e at most, in perchlorates, where our DFT code's match a calculation with all the electrons."}, "notes": ["A Bader charge is not an oxidation state: in a salt it's usually smaller, and in an alloy it also counts how the atoms share the space.", "Our own script averages the atoms' charges, and gives any maximum of the density on a bond between two like atoms of a non-metal or metalloid to those atoms.", "Electrons between the atoms, as in an electride, count as an atom's unless the density has a maximum there.", "The values leave out spin–orbit coupling.", "The remaining notes are on the crystal's structure and ground state.", "r²SCAN puts the magnetic metals Cr, Fe and Co too low in energy beside many of their compounds, so one that has been made can seem unstable, most of all where that element is among its competing phases."], "values": {"mean_charges_e": {"La": 1.24, "Co": -1.6, "Ir": -1.99, "Pt": -1.92}, "mean_basin_volumes_Å3": {"La": 27.9, "Co": 28.3, "Ir": 35.3, "Pt": 37.1}}, "structure": {"cell": {"a": 7.273, "c": 19.973}, "sites": [["La", "9b", -0.0015, 0.357, 0], ["La", "9b", 0.0296, 0.6842, 0.8349], ["Co", "3a", 0, 0, 0.2583], ["Ir", "3a", 0, 0, 0.7569], ["Pt", "3a", 0, 0, 0.0722], ["Pt", "3a", 0, 0, 0.5736]], "relaxed_in": "r²SCAN", "starting_structure": "a calculated one from the Alexandria database"}, "ground_state": {"method": "r²SCAN", "program": "our DFT code", "energy_above_hull_meV_per_atom": 100, "magnetic_order": "none"}, "run_times": {"this_property": ["Our DFT code, r²SCAN single point with Bader charges (10 atoms, 7×7×7 k-mesh): 28 s on 16 vCPUs (AMD EPYC)."]}}